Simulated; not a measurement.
{"material": "Fm-3m CoSi₂(111) on Pbam Ru₅Si₃(010)", "family": "joints between two conductors", "design": {"substrate": "Ru5Si3", "film": "CoSi2", "fit": 1}, "method": "One abrupt interface between two stoichiometric slabs in vacuum, at 0 K, with the film strained to the substrate. Indices are on the axes of each space group's standard setting. Each crystal was relaxed beforehand in r²SCAN+rVV10 in VASP. The learned potential PET-MAD ranked its faces and endings, and with D3 chose the arrangement, and but for magnetic metals and some other magnets set the film's thinning and inner displacements and each slab's far face, which DFT holds as they are. r²SCAN+rVV10 in our DFT code (PAW, 480 eV, dipole correction) relaxed up to 6 Å on each side of the interface, and the same atoms of each slab alone, for up to three pairs of endings. The values are those of the pair with the highest work of separation less the cost of its two cuts, which is the potential's less what the bare slabs gain in DFT.", "check_against_measurements": {"summary": "The works were compared with published values for 30 pairs. The 6 pairs of solid elements, whose values rest on estimated surface energies, were 0.27 J/m² off (root mean square), but the 24 of a metal on a carbide, nitride or boride, mostly measured as liquid drops and then raised by 28% (the median by which the solid metals' calculated surface energies exceed their liquids' measured surface tensions), were 1.3 J/m² too high on average, and their differences hardly beat predicting none (1.15 against 1.26 J/m²). The work functions of 41 faces, nearly all of elements, were 0.31 eV off, and 0.11 eV too low on average. Works between other compounds, and the distance, are unchecked. About a fifth of the library was added after this comparison: most of its magnets, ordered alloys and semimetals, every crystal of over 24 atoms, and those with Pr, Nd or a noble gas.", "properties": {"work of separation": {"bar": "missed, with an error in a change of 1.18 J/m², against a bar of 0.45 and 1.44 for predicting no change", "least_change_taken_as_resolved": "1.45 J/m²"}, "contact potential": {"bar": "missed, with an error in a change of 0.41 eV, against a bar of 0.30 and 0.82 for predicting no change", "least_change_taken_as_resolved": "0.45 eV"}}}, "warnings": ["Nothing tests how far the two crystals would react in time, or whether this interface could be grown. Other faces, endings or oxygen contents can give very different values."], "substrate": {"formula": "Ru5Si3", "space_group": "Pbam", "lattice_lengths_A": [5.232, 9.775, 4.016], "face": "(010)", "cells_in_the_ending": 1, "outer_planes_before_relaxing": "RuSi, Ru at 1.2 Å, Ru at 1.6 Å, RuSi at 2.6 Å", "on_the_relaxed_bare_face": "each element's outermost atom lies at a depth of 0.0 Å for Ru and 0.1 Å for Si", "bare_work_function_eV": 4.7}, "film": {"formula": "CoSi2", "space_group": "Fm-3m", "lattice_lengths_A": [5.308, 5.308, 5.308], "face": "(111)", "cells_in_the_ending": 1, "outer_planes_before_relaxing": "Si, Co at 0.8 Å, Si at 1.5 Å", "on_the_relaxed_bare_face": "each element's outermost atom lies at a depth of 0.0 Å for Si and 0.7 Å for Co", "note": "The lattice lengths are the unstrained crystal's, and the bare levels the strained film's.", "bare_work_function_eV": 5.23}, "fit": "7 cells of CoSi₂(111) on 4 of Ru₅Si₃(010), with [1-21] along [101], in 84.0 Å² and 180 atoms; the film is strained by +1.5% and −3.0% in the plane and +0.9% along its normal", "values": {"work_of_separation_J_per_m2": 3.61, "shortest_distance_across_A": 2.25, "contact_potential_eV": 0.53}, "standard_errors": {}, "definitions": {"work_of_separation_J_per_m2": "The energy to part the interface into two relaxed slabs, with the film still strained.", "shortest_distance_across_A": "The shortest distance between an atom of the substrate and one of the film.", "contact_potential_eV": "The film's work function less the substrate's, on the bare faces that join."}, "search": ["the learned potential PET-MAD, with D3's dispersion, relaxed 48 placings of 3 pairs of endings, and has a work of separation of 3.89 J/m² for this one", "Ru₅Si₃ ends, before relaxing and in one cell of its face, in RuSi, Ru at 1.2 Å, Ru at 1.6 Å, RuSi at 2.6 Å", "CoSi₂ ends, before relaxing and in one cell of its face, in Si, Co at 0.8 Å, Si at 1.5 Å"], "other_endings": ["in the same DFT with Ru₅Si₃ ending in RuSi, RuSi at 1.2 Å, Ru at 2.2 Å, Ru at 2.7 Å, which ranks 0.11 J/m² behind: contact potential +0.66 eV and work of separation 3.51 J/m², with a bare work function of 4.57 eV for Ru₅Si₃ and Si–Ru nearest across (its joined cell's furthest atom, of Ru, moved 0.83 Å)", "in the same DFT with Ru₅Si₃ ending in RuSi, RuSi at 1.3 Å, RuSi at 2.5 Å, which ranks 0.68 J/m² behind: contact potential +0.44 eV and work of separation 3.19 J/m², with a bare work function of 4.79 eV for Ru₅Si₃ and Si–Ru nearest across (its joined cell's furthest atom, of Si, moved 0.83 Å)"], "bonding": "shortest distance across 2.25 Å (Si–Ru, the film's atom first); contacts within 1.17 times their covalent radii and 0.7 Å of both atoms' shortest: Si–Ru 22.6 per nm² at 2.25–2.94 Å, Si–Si 4.8 per nm² at 2.31–2.48 Å, Co–Ru 13.1 per nm² at 2.55–3.12 Å, Co–Si 3.6 per nm² at 2.55–2.64 Å", "structure": {"cell_A": [[4.016, 5.232, 0.0], [-12.049, 5.232, 0.0], [0.0, 0.0, 40.32]], "symbols": "Ru Si Ru Si Ru Ru Si Ru Ru Si Ru Si Ru Ru Si Ru Ru Si Ru Si Ru Ru Si Ru Ru Si Ru Si Ru Ru Si Ru Ru Si Ru Si Ru Ru Si Ru Ru Si Ru Si Ru Ru Si Ru Ru Si Ru Si Ru Ru Si Ru Ru Si Ru Si Ru Ru Si Ru Ru Si Ru Si Ru Ru Si Ru Ru Si Ru Si Ru Ru Si Ru Ru Si Ru Si Ru Ru Si Ru Ru Si Ru Si Ru Ru Si Ru Si Co Si Si Co Si Si Co Si Si Co Si Si Co Si Si Co Si Si Co Si Si Co Si Si Co Si Si Co Si Si Co Si Si Co Si Si Co Si Si Co Si Si Co Si Si Co Si Si Co Si Si Co Si Si Co Si Si Co Si Si Co Si Si Co Si Si Co Si Si Co Si Si Co Si Si Co Si Si Co Si Si Co Si", "substrate_atoms": 96, "positions_from_the_learned_potential_A": [[-8.03, 7.71, 7.52], [-8.03, 5.19, 7.44], [-10.04, 4.42, 8.36], [-6.02, 7.24, 8.78], [-8.03, 6.01, 9.66], [-8.03, 8.64, 10.06], [-10.04, 4.58, 10.85], [-6.02, 6.98, 11.21], [-8.03, 5.22, 12.27], [-8.03, 7.85, 12.28], [-6.02, 8.71, 13.33], [-6.02, 5.91, 13.59], [-8.03, 7.02, 14.48], [-8.03, 9.64, 14.93], [-6.03, 8.6, 15.79], [-6.01, 6.22, 15.98], [-8.03, 7.81, 17.14], [-7.99, 5.3, 17.07], [-10.01, 4.41, 18.06], [-6.02, 7.17, 18.5], [-7.96, 5.89, 19.32], [-7.52, 8.51, 19.91], [-10.09, 5.17, 20.4], [-6.14, 6.36, 21.32], [-4.01, 7.71, 7.52], [-4.02, 5.19, 7.44], [-6.02, 4.42, 8.36], [-2.01, 7.24, 8.78], [-4.02, 6.01, 9.66], [-4.02, 8.64, 10.06], [-6.02, 4.58, 10.85], [-2.01, 6.98, 11.21], [-4.02, 5.22, 12.27], [-4.02, 7.85, 12.28], [-6.02, 3.48, 13.33], [-2.01, 5.91, 13.59], [-4.02, 7.02, 14.48], [-8.03, 4.41, 14.93], [-6.03, 3.17, 15.7], [-1.95, 6.04, 16.05], [-3.99, 7.83, 17.17], [-3.94, 5.37, 17.07], [-5.89, 4.39, 17.89], [-2.09, 7.26, 18.6], [-4.07, 6.03, 19.37], [-4.64, 8.54, 20.2], [-6.26, 4.31, 20.12], [-2.35, 7.37, 21.13], [0.0, 2.48, 7.52], [-8.03, 10.43, 7.44], [2.01, 4.42, 8.36], [-10.04, 7.24, 8.78], [0.0, 0.78, 9.66], [-0.0, 3.41, 10.06], [2.01, 4.58, 10.85], [-10.04, 6.98, 11.21], [-8.03, 10.45, 12.27], [0.0, 2.62, 12.28], [2.01, 3.48, 13.33], [-10.04, 5.91, 13.59], [-0.0, 1.79, 14.48], [-0.0, 4.41, 14.93], [2.0, 3.33, 15.8], [-10.06, 6.15, 16.0], [-0.03, 2.6, 17.16], [3.97, 5.18, 17.16], [2.02, 4.2, 18.33], [-10.07, 6.99, 18.3], [-0.01, 0.76, 19.37], [-0.18, 3.34, 19.99], [1.7, 4.64, 20.55], [-9.76, 7.52, 20.6], [-4.01, 2.48, 7.52], [0.0, 5.19, 7.44], [-2.01, 4.42, 8.36], [-2.01, 2.0, 8.78], [0.0, 6.01, 9.66], [-4.02, 3.41, 10.06], [-2.01, 4.58, 10.85], [-2.01, 1.75, 11.21], [-0.0, 5.22, 12.27], [-4.02, 2.62, 12.28], [-2.01, 3.48, 13.33], [2.01, 5.91, 13.59], [-4.02, 1.79, 14.48], [-4.02, 4.41, 14.93], [-2.04, 3.22, 15.77], [2.0, 6.02, 16.11], [-4.04, 2.52, 17.18], [0.03, 5.14, 17.21], [-2.06, 4.31, 18.2], [-2.06, 1.89, 18.36], [-0.15, 6.03, 19.42], [-4.07, 3.43, 19.92], [-2.06, 4.89, 20.49], [-2.06, 1.74, 20.8], [0.41, 5.54, 32.88], [-2.29, 2.04, 32.25], [2.47, 5.26, 31.45], [-2.28, 2.04, 29.95], [2.47, 5.26, 29.15], [0.34, 5.48, 28.36], [2.44, 5.25, 26.88], [0.29, 5.46, 26.07], [-2.38, 1.99, 25.48], [0.26, 5.44, 23.8], [-2.4, 1.99, 23.32], [2.49, 5.35, 22.59], [-8.77, 8.53, 32.88], [-11.47, 5.03, 32.25], [-6.71, 8.25, 31.45], [-11.46, 5.03, 29.95], [-6.71, 8.25, 29.15], [-8.84, 8.47, 28.36], [-6.7, 8.2, 26.85], [-8.87, 8.45, 26.09], [-7.51, 10.19, 25.48], [-8.87, 8.46, 23.84], [-7.51, 10.19, 23.29], [-6.87, 8.39, 22.21], [-0.16, 1.81, 32.88], [1.15, 3.53, 32.25], [-10.15, 6.75, 31.45], [1.16, 3.54, 29.95], [-10.15, 6.75, 29.15], [-0.23, 1.74, 28.36], [-10.13, 6.71, 26.87], [-0.21, 1.77, 26.13], [1.08, 3.49, 25.29], [-0.24, 1.82, 23.91], [1.11, 3.51, 22.82], [-10.32, 6.6, 22.57], [-5.9, 6.29, 32.88], [-4.58, 8.02, 32.25], [-3.84, 6.0, 31.45], [-4.58, 8.02, 29.95], [-3.84, 6.01, 29.15], [-5.97, 6.23, 28.36], [-3.83, 6.05, 26.87], [-5.94, 6.19, 25.99], [-4.63, 7.9, 25.18], [-5.96, 6.19, 23.74], [-4.59, 7.89, 22.83], [-3.94, 5.73, 21.86], [-9.34, 4.8, 32.88], [-8.03, 6.52, 32.25], [-7.28, 4.51, 31.45], [-8.02, 6.53, 29.95], [-7.28, 4.51, 29.15], [-9.41, 4.73, 28.36], [-7.24, 4.5, 26.86], [-9.36, 4.67, 26.06], [-8.1, 6.44, 25.28], [-9.34, 4.66, 23.82], [-8.14, 6.5, 22.99], [-7.6, 4.51, 22.06], [-3.03, 4.05, 32.88], [-1.71, 5.77, 32.25], [-0.97, 3.76, 31.45], [-1.71, 5.78, 29.95], [-0.97, 3.76, 29.15], [-3.1, 3.98, 28.36], [-1.03, 3.78, 26.87], [-3.19, 4.04, 26.06], [-1.83, 5.68, 25.22], [-3.2, 4.02, 23.76], [-1.83, 5.59, 22.89], [-1.08, 3.52, 22.28], [-2.46, 7.79, 32.88], [-5.16, 4.28, 32.25], [-4.41, 2.27, 31.45], [-5.15, 4.29, 29.95], [-4.41, 2.27, 29.15], [-2.53, 7.72, 28.36], [-4.44, 2.28, 26.87], [-2.52, 7.72, 26.0], [-5.27, 4.17, 25.13], [-2.51, 7.67, 23.72], [-5.29, 4.12, 22.7], [-4.18, 2.09, 21.99]], "relaxed_positions_A": [[-8.03, 7.71, 7.52], [-8.03, 5.19, 7.44], [-10.04, 4.42, 8.36], [-6.02, 7.24, 8.78], [-8.03, 6.01, 9.66], [-8.03, 8.64, 10.06], [-10.04, 4.58, 10.85], [-6.02, 6.98, 11.21], [-8.03, 5.22, 12.27], [-8.03, 7.85, 12.28], [-6.02, 8.71, 13.33], [-6.02, 5.91, 13.59], [-8.03, 7.02, 14.48], [-8.03, 9.64, 14.93], [-6.03, 8.57, 15.78], [-6.01, 6.18, 16.01], [-8.03, 7.82, 17.14], [-7.99, 5.29, 17.09], [-9.99, 4.39, 18.09], [-6.04, 7.2, 18.53], [-7.96, 5.91, 19.36], [-7.56, 8.56, 19.97], [-10.11, 5.18, 20.43], [-6.1, 6.42, 21.35], [-4.01, 7.71, 7.52], [-4.02, 5.19, 7.44], [-6.02, 4.42, 8.36], [-2.01, 7.24, 8.78], [-4.02, 6.01, 9.66], [-4.02, 8.64, 10.06], [-6.02, 4.58, 10.85], [-2.01, 6.98, 11.21], [-4.02, 5.22, 12.27], [-4.02, 7.85, 12.28], [-6.02, 3.48, 13.33], [-2.01, 5.91, 13.59], [-4.02, 7.02, 14.48], [-8.03, 4.41, 14.93], [-6.03, 3.17, 15.69], [-1.95, 6.04, 16.06], [-3.99, 7.85, 17.16], [-3.94, 5.34, 17.08], [-5.89, 4.38, 17.95], [-2.08, 7.22, 18.55], [-4.09, 6.06, 19.38], [-4.63, 8.56, 20.26], [-6.21, 4.34, 20.18], [-2.31, 7.35, 21.1], [0.0, 2.48, 7.52], [-8.03, 10.43, 7.44], [2.01, 4.42, 8.36], [-10.04, 7.24, 8.78], [0.0, 0.78, 9.66], [-0.0, 3.41, 10.06], [2.01, 4.58, 10.85], [-10.04, 6.98, 11.21], [-8.03, 10.45, 12.27], [0.0, 2.62, 12.28], [2.01, 3.48, 13.33], [-10.04, 5.91, 13.59], [0.0, 1.79, 14.48], [0.0, 4.41, 14.93], [2.0, 3.31, 15.78], [-10.05, 6.11, 16.02], [-0.02, 2.61, 17.15], [3.98, 5.17, 17.17], [2.03, 4.22, 18.35], [-10.06, 7.0, 18.3], [-0.0, 0.77, 19.36], [-0.18, 3.37, 20.02], [1.7, 4.63, 20.6], [-9.79, 7.51, 20.64], [-4.01, 2.48, 7.52], [0.0, 5.19, 7.44], [-2.01, 4.42, 8.36], [-2.01, 2.0, 8.78], [0.0, 6.01, 9.66], [-4.02, 3.41, 10.06], [-2.01, 4.58, 10.85], [-2.01, 1.75, 11.21], [-0.0, 5.22, 12.27], [-4.02, 2.62, 12.28], [-2.01, 3.48, 13.33], [2.01, 5.91, 13.59], [-4.02, 1.79, 14.48], [-4.02, 4.41, 14.93], [-2.03, 3.2, 15.75], [2.01, 6.02, 16.12], [-4.03, 2.54, 17.19], [0.04, 5.15, 17.22], [-2.05, 4.33, 18.2], [-2.04, 1.91, 18.34], [-0.1, 6.06, 19.44], [-4.02, 3.47, 19.97], [-2.03, 4.93, 20.49], [-2.01, 1.71, 20.85], [0.4, 5.56, 32.95], [-2.3, 2.05, 32.31], [2.46, 5.27, 31.51], [-2.3, 2.06, 30.01], [2.46, 5.27, 29.21], [0.33, 5.49, 28.42], [2.43, 5.25, 26.93], [0.27, 5.47, 26.13], [-2.4, 2.0, 25.52], [0.25, 5.47, 23.86], [-2.42, 2.03, 23.34], [2.44, 5.36, 22.66], [-8.78, 8.55, 32.95], [-11.48, 5.04, 32.31], [-6.72, 8.26, 31.51], [-11.48, 5.05, 30.01], [-6.72, 8.26, 29.21], [-8.85, 8.48, 28.42], [-6.71, 8.2, 26.91], [-8.87, 8.45, 26.14], [-7.54, 10.19, 25.51], [-8.88, 8.48, 23.9], [-7.54, 10.22, 23.3], [-6.94, 8.39, 22.26], [-0.18, 1.82, 32.95], [1.14, 3.54, 32.31], [-10.16, 6.76, 31.51], [1.15, 3.55, 30.01], [-10.16, 6.77, 29.21], [-0.25, 1.75, 28.42], [-10.15, 6.72, 26.92], [-0.23, 1.78, 26.18], [1.06, 3.5, 25.34], [-0.26, 1.84, 23.96], [1.09, 3.54, 22.86], [-10.32, 6.64, 22.64], [-5.91, 6.3, 32.95], [-4.6, 8.03, 32.31], [-3.85, 6.02, 31.51], [-4.59, 8.04, 30.01], [-3.85, 6.02, 29.21], [-5.98, 6.24, 28.42], [-3.85, 6.07, 26.92], [-5.95, 6.2, 26.03], [-4.65, 7.91, 25.22], [-5.97, 6.2, 23.77], [-4.59, 7.9, 22.84], [-3.92, 5.71, 21.88], [-9.35, 4.81, 32.95], [-8.04, 6.53, 32.31], [-7.29, 4.52, 31.51], [-8.03, 6.54, 30.01], [-7.29, 4.52, 29.21], [-9.43, 4.74, 28.42], [-7.27, 4.51, 26.91], [-9.39, 4.68, 26.1], [-8.11, 6.44, 25.33], [-9.37, 4.67, 23.84], [-8.14, 6.52, 23.03], [-7.61, 4.54, 22.11], [-3.04, 4.06, 32.95], [-1.73, 5.79, 32.31], [-0.98, 3.77, 31.51], [-1.72, 5.79, 30.01], [-0.98, 3.78, 29.21], [-3.12, 4.0, 28.42], [-1.06, 3.79, 26.92], [-3.22, 4.05, 26.11], [-1.84, 5.7, 25.28], [-3.23, 4.04, 23.8], [-1.86, 5.62, 22.94], [-1.1, 3.55, 22.31], [-2.47, 7.8, 32.95], [-5.17, 4.29, 32.31], [-4.43, 2.28, 31.51], [-5.16, 4.3, 30.01], [-4.42, 2.28, 29.21], [-2.54, 7.73, 28.42], [-4.47, 2.28, 26.92], [-2.54, 7.74, 26.05], [-5.3, 4.19, 25.16], [-2.52, 7.7, 23.75], [-5.33, 4.14, 22.66], [-4.17, 2.13, 22.01]], "largest_force_eV_per_A": 0.053}, "run_times": ["structure search with the learned potential PET-MAD and D3 (180 atoms): 478 s on 16 vCPUs (AMD EPYC).", "r²SCAN+rVV10 relaxation of a slab in our DFT code, 7 runs (84 to 180 atoms): 194 to 3,158 s each on 16 vCPUs (AMD EPYC, Intel Xeon).", "r²SCAN+rVV10 single point of a slab in our DFT code, 3 runs (180 atoms): 261 to 504 s each on 60 vCPUs (AMD EPYC, Intel Xeon).", "r²SCAN+rVV10 single point of a slab in our DFT code, 4 runs (84 to 96 atoms): 112 to 247 s each on 16 vCPUs (AMD EPYC, Intel Xeon)."]}